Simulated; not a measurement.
{"formula": "MgWO4", "space_group": "P2/c", "property": "relaxed structure and ground state", "method": {"name": "vdW-DF3-opt2", "program": "VASP 6.6.1", "in_general": "The crystal is relaxed with density functional theory in VASP, a plane-wave PAW code, using vdW-DF3-opt2, a nonlocal van der Waals functional, with spin. DFT starts from a learned potential's guess (PET-MAD or PET-OMat) where that lies near the starting structure, and from the starting structure too where the guess goes far. A few collinear magnetic orders are tried wherever a moment survives, and the relaxation keeps the starting symmetry unless such an order lowers it. All this is at 0 K, for perfectly ordered crystals, without zero-point energy, spin–orbit coupling or a Hubbard U. VASP gives the energies, forces and stresses, and our own optimiser moves the atoms and the cell, with the stress corrected for the finite cutoff."}, "structure": {"cell": {"a": 4.694, "b": 5.702, "c": 4.941, "beta": 90.5}, "sites": [["Mg", "2e", 0, 0.171, 0.25], ["W", "2f", 0.5, 0.6816, 0.25], ["O", "4g", 0.2422, 0.1223, 0.5994], ["O", "4g", 0.2833, 0.3929, 0.0645]], "relaxed_in": "vdW-DF3-opt2", "starting_structure": "a measured one from the Crystallography Open Database", "before_relaxation": {"space_group": "P2/c", "cell": {"a": 4.695, "b": 5.683, "c": 4.937, "beta": 90.93}, "sites": [["Mg", "2e", 0, 0.175, 0.25], ["W", "2f", 0.5, 0.6818, 0.25], ["O", "4g", 0.245, 0.123, 0.599], ["O", "4g", 0.28, 0.394, 0.065]]}}, "values": {"volume_Å3_per_atom": 11.02, "density_g_per_cm3": 6.83, "formation_energy_eV_per_atom": -2.638, "band_gap_eV": 3.31, "least_direct_gap_eV": 3.39, "magnetic_order": "none"}, "measured": ["Measured at an unlisted temperature: a = 4.695 Å, b = 5.683 Å, c = 4.937 Å and β = 90.93° (Zeitschrift für Kristallographie 207, 193, 1993; COD 9013903). The relaxed volume is 0.4% larger. In the measured cell, the relaxed fractional coordinates put every atom within 0.03 Å of its measured place."], "notes_on_the_results": {"notes": ["Relaxed MgWO₄: space group P2/c, 12 atoms in the primitive cell, 11.02 Å³ per atom, 6.83 g/cm³", "Neighbours: Mg has 6 O (2 at 2.06, 2 at 2.08 and 2 at 2.16 Å) [MgO₆ octahedron, angles 78 to 104°]. W has 6 O (2 at 1.80, 2 at 1.91 and 2 at 2.14 Å) [WO₆ octahedron, uneven bonds, angles 75 to 103°]. O1 has 1 W at 1.80 Å and 2 Mg at 2.08 and 2.16 Å. O2 has 2 W at 1.91 and 2.14 Å and 1 Mg at 2.06 Å. The shortest Mg–Mg distance is 3.15 Å, W–W 3.22 Å and Mg–W 3.50 Å.", "Formation energy: −2.638 eV per atom, from hcp Mg (space group P6_3/mmc), bcc W (space group Im-3m) and O₂ molecules.", "Magnetism: no moments survive from a start with parallel spins.", "Band gap (vdW-DF3-opt2): 3.31 eV, indirect, from the zone-boundary point k = (0.5, 0, 0) to the zone-boundary point k = (0, 0.5, 0). The least direct gap is 3.39 eV, at the zone-boundary point k = (0, 0.5, 0). Here k is in the reciprocal axes of the conventional cell."]}, "run_times": {"this_calculation": ["VASP, vdW-DF3-opt2 single point, 2 runs (12 atoms): 95 s (36 k-points, spin-polarised, light settings) and 2.3 min (144 k-points) on 16 vCPUs.", "The learned potential PET-OMat, finite-difference Hessian to precondition DFT's relaxation (12 atoms): 11 s on 4 vCPUs (AMD EPYC).", "VASP, vdW-DF3-opt2 relaxation (12 atoms, 36 k-points, 4 steps): 2.3 min on 16 vCPUs (AMD EPYC).", "VASP, vdW-DF3-opt2 single point with band energies (12 atoms, 72 k-points, bands at 168 k-points): 3.1 min on 16 vCPUs (Intel Xeon).", "Together these used 2.5 vCPU-hours."]}}